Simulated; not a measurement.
{"formula": "Ge3SiO8", "space_group": "P3_221", "property": "point defect", "of": {"defect": "Ge vacancy", "site": ["Ge", "3a", 0.2703, 0, "2/3"]}, "method": {"name": "r²SCAN supercell at one k-point, searched from several starting structures in PBEsol, corrected for its size, and set against HSE06's band edges", "program": "VASP 6.6.1, with our DFT code for the band edges and the permittivity, and pydefect 0.10.1 for the correction", "known_error": "This sort of defect wasn't checked systematically, but donors' levels deeper than 0.1 eV were 0.4 eV from measured ones on average, and anion vacancies' 0.6 eV; formation energies were 0.5 eV off for Schottky and Frenkel pairs, nearly all in halides, and a like calculation of neutral oxygen vacancies was 0.8 eV off."}, "notes": ["Only the nearest neighbours are listed, so longer bonds may be left out. An element's sites are numbered in the order in which the structure lists them.", "The remaining notes are on the crystal's structure and ground state.", "The gap in r²SCAN is typically 20 to 30% too narrow, by our tests."], "caution": "Some of these results are doubtful; see the notes after them.", "values": {"stable_charges": null, "transition_levels": null, "formation_energy_with_fermi_level_at_valence_band_top_eV": null, "formation_energy_with_fermi_level_in_mid_gap_eV": null}, "structure": {"cell": {"a": 9.944, "c": 5.6}, "sites": [["Ge", "3a", 0.2703, 0, "2/3"], ["Ge", "6c", 0.2274, 0.73, 0.0142], ["Si", "3a", 0.7774, 0, "2/3"], ["O", "6c", 0.0523, 0.7101, 0.109], ["O", "6c", 0.0579, 0.1987, 0.0944], ["O", "6c", 0.1476, 0.4494, 0.4339], ["O", "6c", 0.1943, 0.5485, 0.9233]], "relaxed_in": "r²SCAN", "starting_structure": "an ordered model of a disordered alloy, made by putting other elements into a structure from the Materials Project or the Crystallography Open Database and relaxing it with the learned potential PET-OMat"}, "ground_state": {"method": "r²SCAN", "program": "our DFT code", "energy_above_hull_meV_per_atom": 51, "magnetic_order": "none"}, "notes_on_the_results": {"notes": ["Charges from +4 to −4 were calculated, in a supercell of 72 atoms whose images lie 9.9 Å apart. There, at one mean-value k-point, away from Γ, VASP relaxed 120 defect structures with PBEsol, and then, with r²SCAN, the best at each charge that the defect held. A relaxation stops, often at its first step in the second functional, once it is predicted to gain under 4 meV more in the first or 8 meV in the second, and that gain is counted. One that runs out of steps may have up to 50 meV left. The size correction (after Kumagai and Oba) uses a static permittivity of 5.5 to 5.7 by axis. Each of two sites of Ge had its own search through the charges. The numbers here are for the site Ge1.", "The band edges are HSE06's, by our DFT code, 5.9 eV apart. Aligned by the mean electrostatic potential, HSE06's valence-band top lies 0.86 eV below r²SCAN's, and its conduction-band bottom 0.37 eV above r²SCAN's, whose gap is 4.63 eV with the supercell's settings. Unless it is said below, a deep level stays put while those edges move, so its depth changes by that edge's shift.", "The defect's levels aren't settled, since at a charge of −4 the whole cell rearranged. Started from the same rearrangement, the perfect supercell gains nothing that matters in PBEsol, so the rearrangement is the defect's own, and reaches too far for this cell.", "The study goes on without counting those runs of the defect, so none of the numbers below is settled. That leaves no calculated state at a charge of −4, though one there may be stable. It may lie far lower, so any formation energy below may be far too high, and any charge beyond those that were calculated is a guess. As the Fermi level rises through the gap, the defect's charge goes from +3 to +2, then 0, then −2. (+3/+2) lies 1.02 eV above the valence-band top and 4.83 eV below the conduction-band bottom. (+2/0) lies 2.55 eV above the valence-band top and 3.30 eV below the conduction-band bottom. It takes more than one electron at once (negative U), and there the charge +1 lies 0.61 eV higher. (0/−2) lies 3.82 eV above the valence-band top and 2.03 eV below the conduction-band bottom. It takes more than one electron at once (negative U), and there the charge −1 lies 0.80 eV higher.", "At a charge of −2, one O atom nearby moves 1.2 Å away from the site, and then has 2 Ge at 1.75 to 1.92 Å, while 6 other O atoms move 0.7 to 1.2 Å, and two O have formed a bond of 1.49 Å. At a charge of 0, one O atom nearby moves 2.6 Å, into the empty site, and then has 2 O at 1.39 to 1.52 Å. At a charge of +2, one O atom nearby moves 1.6 Å, into the empty site, and then has 2 O at 1.30 to 1.52 Å, while one other O atom moves 1.5 Å towards the site, and 4 atoms have between them formed 3 O–O bonds of 1.30 to 1.53 Å. At a charge of +3, with one unpaired electron and 97% of the atoms' spin on four O, one O atom nearby moves 2.0 Å, into the empty site, and then has 2 O at 1.34 to 1.52 Å, while one other O atom moves 2.0 Å, and 4 atoms have between them formed 3 O–O bonds of 1.34 to 1.52 Å.", "Formation energy, not settled: 6.93 eV with the Fermi level in mid-gap (0.81 eV at the valence-band top and 2.87 eV at the conduction-band bottom), under the conditions of growth that favour the defect most, with a chemical potential, counted from the element at 0 K, of −3.25 eV for Ge, in equilibrium with O₂ gas at 1000 K and 1 bar and solid GeO₂ from the Materials Project. Under the conditions that favour it least, it costs 3.25 eV more. These energies put the crystal 51 meV per atom above its competing phases of other formulas, so it is taken as level with them, which narrows the chemical potentials' range or fixes them.", "At a charge of +3 the defect can capture an electron from the conduction-band bottom, which frees 4.83 eV. Its luminescence isn't settled, since its levels aren't, so these numbers are only for information. The atoms then move, by 3.9 amu^½ Å in mass-weighted distance, and give 1.66 eV to phonons, so the emission peaks at 3.17 eV. Of that relaxation, 0.34 eV is the correction for the cell's size, mostly for the ions' polarisation beyond it. The motion and its forces are only those within the cell. By the forces that set off that motion, the phonons' mean energy is 70 meV, and so the Huang–Rhys factor is 24. That makes the band 0.80 eV wide at half its height in the cold, and 0.86 eV at 300 K. The two states' parabolas cross 1.5 eV up, which is the classical barrier to capture without light. Any error in HSE06's gap passes into these energies.", "At a charge of −2 and −4 at least one starting structure didn't settle, or rearranged the whole cell, and is left out. At a charge of −2 or above, the vacancy's holes can bond the anions around it in many ways. So further starting structures brought those anions together, or moved one towards the empty site. The most promising new structures, if any, were also relaxed in r²SCAN, and count where it finds them clearly lower. A still lower one isn't ruled out.", "The levels on the other site are only for information, and are from r²SCAN's energies, counted from HSE06's valence-band top. On Ge2 it costs 0.22 eV less in mid-gap, and has (+2/+1) at 1.11 eV; (+1/0) at 1.89 eV; (0/−2) at 3.68 eV; (−2/−3) at 4.94 eV, though that isn't settled. On Ge2 the levels aren't settled, since at a charge of −2 and −4 the whole cell rearranged. Started from the same rearrangement, the perfect supercell gains nothing that matters in PBEsol, so the rearrangement is the defect's own, and reaches too far for this cell. So a lower state on another site may have been missed.", "These further numbers aren't settled. A state at a charge of −4 isn't counted, since the whole cell rearranged. If it is counted, then by r²SCAN's own states, at +4, +3, +2, +1, 0, −1, −2, −3 and −4, (−2/−4) lies 1.55 eV below the conduction-band bottom."]}, "run_times": {"this_property": ["Our DFT code, r²SCAN single point (36 atoms, 36 k-points): 34 s on 4 vCPUs (Intel Xeon 6975P-C).", "Our DFT code, HSE06 single point with band energies (36 atoms, 16 k-points, bands at 2 k-points): 92 s on 16 vCPUs (AMD EPYC).", "Our DFT code, r²SCAN single point with band energies (36 atoms, 36 k-points, bands at 4 k-points): 26 s on 4 vCPUs (AMD EPYC).", "Our DFT code, r²SCAN DFPT Γ-point phonons, permittivity and Born charges with their ground state (36 atoms, 36 k-points, further k-points of its own for the field's response): 3.3 min on 16 vCPUs (AMD EPYC).", "pydefect, finite-size charge corrections, 113 runs: 2 to 4 s each on 4 vCPUs, summing to 4.4 min.", "Its runs, timed or not, include those on the perfect crystal, and any on an element, but not those behind its hull of competing phases."]}}